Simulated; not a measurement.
{"film": "amorphous In–Ga–Zn oxide (In:Ga:Zn = 5:1:6)", "defect": "one H in an oxygen vacancy", "method": "Plane-wave PAW DFT in VASP 6.6.1, with the potentials In_d, Ga_d_GW, Zn, O and H, at 450 eV, in a periodic amorphous cell of about 72 metal atoms, made self-consistent at the one k-point (¼, ¼, ¼). Each run begins with a rough one in PBEsol, which in a charged cell gives a BRMIX warning, as it starts from neutral atoms. Every run is a single point at a structure that r²SCAN relaxed in our DFT code, in a cell that a learned potential had quenched. A defect's structure is a minimum from a search about one site. It needn't be the lowest there, nor its charge the stable one. The cell has one defect for about 100 O, and a uniform background cancels any charge. Its O are matched to the perfect film's by the least movement, which also names any vacant site, and a distance from the defect is from the nearest of that site and its H. r²SCAN and LAK are meta-GGAs, and HSE06 is a screened hybrid. A shift is a core electron's binding energy, as XPS sees it, less its element's mean in the perfect cell. An initial-state shift has no hole, and is that of the depth of r²SCAN's 1s level, for the metals too. A shift with the hole comes from the cost in total energy of taking an electron from one atom's O 1s, In 3d, Ga 2p or Zn 2p shell and out of the cell, while the valence electrons relax, without spin, and the atoms and the other core electrons are held. That cost less the 1s level's depth is set against its mean over eight O, or two atoms of that metal, drawn at random from the perfect cell, and the difference is added to the initial-state shift. A defect's cell is aligned with the perfect one on the levels of the half of the atoms that lie furthest from the defect. The atoms described are any hydroxyl's O, the nearest metal to any H on metal and, where electrons are trapped, the nearby metal or pair of metals whose spheres gain most s electrons in r²SCAN. Beside an H, those must also match the metals that hold the electrons in our DFT code. If that leaves no O or no metal, the most changed one is added, which is that within 4 Å whose 1s level the defect moves most, up or down. In, Ga and Zn count as bonded to O within 2.65, 2.35 and 2.5 Å, and to H within 2.45, 2.2 and 2.25, and H to O within 1.3.", "film's_making": "The film is modelled by 7 cubic, periodic and stoichiometric cells of 162 atoms, with no surface and no hydrogen of their own. A learned potential cooled each from a melt, at 10 K/ps from 1,900 to 700 K, at no pressure. 1 more of this film's cells was dropped for beginning to crystallise. r²SCAN relaxed the cells to zero pressure, though a cube keeps a shear stress of about 1 GPa, and aged them: it put a vacancy (neutral, and +2) or a proton at each O, or a hydride beside each metal atom, relaxed, undid that and relaxed again, and kept any form that was over 0.04 eV lower with no O–O or metal–metal bond. A wider search can still find lower ones. A sputtered or ALD film isn't made so, and its structure may differ.", "known_errors": "An initial-state shift can have the wrong sign beside a defect: in our first 450 or so defects, r²SCAN's hole added 0.4 to 1.0 eV at a hydroxyl, and took 0.3 to 1.0 eV from a metal with trapped electrons, 0.2 ± 0.1 from a hydride's metal and 0.1 ± 0.2 from an O beside a vacancy. Beside a charged defect that was alone, with no free carriers, the shifts would be roughly 0.2 eV higher for each positive charge and lower for each negative one, which can be 100% of them, and that isn't added. The few drawn atoms leave the zero of the shifts with a hole unsure by about 0.04 eV, or 8% of a shift of 0.5 eV. In five defects' cells, a cutoff of 600 eV or four k-points moved r²SCAN's shifts by at most 0.01 eV, or 2% of their mean size. Between gases, such shifts were within about 5% of those of PySCF with all electrons, though each metal had only two or three gases. No larger cell was tried, and no second code has repeated a film.", "lab_check": "Against hydroxyls' measured O 1s shifts in eight crystalline hydroxides and oxyhydroxides, r²SCAN's were 14% (0.16 eV) off on average, mostly too small, which passes our bar of 25%. LAK's and HSE06's were 12% off. In amorphous InGaZnO₄, ZnGa₂O₄ and ZnAl₂O₄, seven separations of O 1s from a metal's line, less the same in that metal's own oxide, were 92% (0.23 eV) off in r²SCAN, which misses that bar, though the sources themselves scatter by 0.1 to 0.3 eV. The shifts of metal–metal bonds in GaSe and InSe had the right sign and were 33% too small, but are too few for a test. No shift at a vacancy or a hydride was checked.", "series": "XPS shifts: single H atoms in oxygen vacancies in amorphous In–Ga–Zn oxide (In:Ga:Zn = 5:1:6)", "cell": {"name": "cell 7, site 101, from a later search", "atoms_with_no_defect": "In30 Ga6 Zn36 O90", "side_Å": 12.73, "film's_density_g/cm³": 6.14}, "charge": "−1", "hydrogen_is": "H on metal", "metals_about_the_vacant_site_in_the_perfect_film": "In2Zn2", "atoms_within_4_Å_of_the_defect_or_described_below,_by_their_numbers_in_this_cell,_xyz_in_Å": "the vacant site: -2.07 0.14 1.49; H 161: 0.00 0.00 0.00; Zn 49: 0.83 -0.23 1.27; In 27: -3.45 -0.18 2.17; In 19: -1.99 -0.22 -0.33; O 152: -1.25 1.63 -1.10; Zn 45: -1.40 2.50 0.64; Zn 71: -1.48 -2.37 2.33; O 141: -1.36 -0.68 4.02; Zn 40: 0.44 2.42 -1.28; O 84: 0.77 -2.43 -1.10; O 91: -1.79 -2.37 0.31; O 121: 2.74 -0.45 0.77; O 103: -1.27 2.70 2.63; O 149: -3.45 -2.35 2.36; O 153: 0.49 -1.99 2.21; O 92: 0.99 0.76 2.97; O 126: -3.26 3.05 0.69; Zn 56: 2.52 -2.06 -0.35; O 93: 2.30 1.81 -1.45; In 16: -0.77 1.44 4.24; O 97: -2.12 -1.05 -2.36; O 151: -5.37 0.71 1.70; Zn 53: -4.68 1.82 0.17; O 72: -3.87 0.85 -1.28; O 76: -4.20 -0.05 4.10; O 140: -4.58 -1.51 -0.16; Ga 35: -0.65 -3.42 -0.69; Zn 43: -3.66 -3.05 0.54; O 132: 0.20 3.74 0.41; O 148: 0.45 0.09 -3.75; Zn 44: -3.00 3.75 2.55; Ga 31: -1.39 0.12 -3.62; O 142: 2.96 -1.42 -2.17", "about_this_form": ["A wider search in r²SCAN has since found a lower form at this site and charge.", "In r²SCAN this form's highest filled level lies over the conduction edge or within 0.3 eV of it, so in a larger cell the band may take its electrons.", "Its H is bonded as at charge +1, and metals nearby trap the two further electrons. Except in Ga-rich films with no In, such forms nearly always lie over their site's form at +1 in HSE06, even with the Fermi level at the conduction edge."], "atoms": [{"line": "O 1s of atom 152", "is": "the most changed O within 4 Å", "neighbours_(and_how_many_O_each_metal_has)": "Zn at 1.88 Å (4 O), Zn at 1.95 Å (4 O), In at 2.14 Å (4 O)", "from_the_defect_Å": 2.34, "in_the_perfect_film": "Zn at 1.96 Å (4 O), Zn at 1.98 Å (4 O), Zn at 2.03 Å (5 O), In at 2.14 Å (5 O)", "moved_from_there_Å": 1.51, "initial-state_shift_in_r²SCAN_eV": -0.58, "of_which_the_change_from_the_perfect_film_eV": -1.01, "shift_with_the_hole_eV": {"r²SCAN": -0.72, "LAK": -0.77, "HSE06": -0.79}}, {"line": "Zn 2p of atom 49", "is": "the nearest metal to an H on metal", "neighbours": "O at 1.97, 1.99 and 2.03 Å; H at 1.54 Å; nearest metal Zn at 2.97 Å", "from_the_defect_Å": 1.54, "in_the_perfect_film": "O at 1.98, 1.99, 2.00 and 2.05 Å; nearest metal Zn at 2.98 Å", "moved_from_there_Å": 0.22, "initial-state_shift_in_r²SCAN_eV": 0.47, "of_which_the_change_from_the_perfect_film_eV": 0.25, "shift_with_the_hole_eV": {"r²SCAN": 0.14, "LAK": 0.12, "HSE06": 0.09}}, {"line": "In 3d of atom 27", "is": "a metal with a share of the trapped electrons", "neighbours": "O at 2.07, 2.17 and 2.18 Å; nearest metal In at 2.89 Å", "from_the_defect_Å": 1.57, "in_the_perfect_film": "O at 2.03, 2.03, 2.04, 2.07 and 2.52 Å; nearest metal Zn at 2.92 Å", "moved_from_there_Å": 0.5, "s_electrons_gained_in_r²SCAN": 0.14, "initial-state_shift_in_r²SCAN_eV": -0.03, "of_which_the_change_from_the_perfect_film_eV": 0.28, "shift_with_the_hole_eV": {"r²SCAN": -0.62, "LAK": -0.66, "HSE06": -0.67}}, {"line": "In 3d of atom 19", "is": "a metal with a share of the trapped electrons", "neighbours": "O at 2.14, 2.20, 2.24 and 2.36 Å; H at 2.03 Å; nearest metal In at 2.89 Å", "from_the_defect_Å": 1.85, "in_the_perfect_film": "O at 2.09, 2.10, 2.14, 2.14 and 2.26 Å; nearest metal Zn at 2.94 Å", "moved_from_there_Å": 0.28, "s_electrons_gained_in_r²SCAN": 0.06, "initial-state_shift_in_r²SCAN_eV": 0.25, "of_which_the_change_from_the_perfect_film_eV": 0.09, "shift_with_the_hole_eV": {"r²SCAN": -0.31, "LAK": -0.35, "HSE06": -0.36}}], "other_atoms_within_4_Å": {"columns": "the atom (and its neighbours), its distance from the defect in Å, its initial-state shift in r²SCAN, and the change in that from the perfect film, in eV", "rows": ["Zn 45 (4 O, was 5 O) 2.59 0.02 0.39", "Zn 71 (5 O, was 6 O) 2.72 -0.03 0.21", "O 141 (In3Zn) 2.75 -0.37 0.08", "Zn 40 (4 O) 2.77 -0.15 -0.09", "O 84 (GaZn2) 2.77 -0.87 -0.23", "O 91 (InGaZn2) 2.79 -0.19 -0.03", "O 121 (In2Zn2) 2.88 0.31 -0.10", "O 103 (InZn3) 2.92 -0.03 0.23", "O 149 (InZn3) 2.97 -0.29 -0.29", "O 153 (In2Zn2) 3.02 0.16 0.00", "O 92 (In2Zn2) 3.22 -0.02 0.03", "O 126 (Zn4) 3.25 -0.40 -0.02", "Zn 56 (4 O) 3.27 -0.31 -0.05", "O 93 (In3Zn) 3.27 0.19 0.00", "In 16 (6 O) 3.31 -0.14 0.07", "O 97 (In3Ga) 3.34 0.15 -0.36", "O 151 (In2Zn2) 3.36 -0.27 -0.35", "Zn 53 (4 O) 3.37 -0.27 -0.24", "O 72 (In2GaZn) 3.37 -0.25 -0.36", "O 76 (In3Zn) 3.38 -0.26 -0.22", "O 140 (InZn2, was In2Zn2) 3.43 -0.55 -0.57", "Ga 35 (4 O) 3.55 -0.71 -0.07", "Zn 43 (4 O) 3.69 -0.17 -0.26", "O 132 (InZn3) 3.77 -0.30 0.15", "O 148 (In2Ga) 3.77 -0.02 -0.07", "Zn 44 (5 O) 3.88 -0.59 0.09", "Ga 31 (4 O) 3.88 0.25 -0.11", "O 142 (In2Zn2) 3.93 -0.20 -0.08"]}, "initial-state_shifts_in_r²SCAN_of_the_cell's_89_O": {"mean_change_from_the_perfect_film_of_the_19_within_4_Å_eV": -0.17, "greatest_eV": {"here": 0.71, "at_the_same_sites_in_the_perfect_film": 0.75}, "number_over_+0.8_eV": {"here": 0, "at_the_same_sites_in_the_perfect_film": 0}}, "rough_addition_to_the_shifts_beside_the_defect_if_it_were_alone,_with_no_background_or_free_carriers,_as_a_point_charge_in_the_film's_calculated_static_permittivity_eV": -0.19, "mean_seconds_for_one_hole_on_16_vCPUs,_with_the_last_two_starting_from_r²SCAN's_orbitals": {"the start in PBEsol": 210, "r²SCAN": 371, "LAK": 456, "HSE06": 2471}, "run_times": ["r²SCAN ground state, with core levels and field gradients, in VASP, 2 runs (162 atoms): 454 to 623 s each on 16 vCPUs (AMD EPYC, Intel Xeon).", "single points with a core hole in r²SCAN, then LAK, then HSE06, in VASP, 4 runs (162 atoms): 3,101 to 4,070 s each on 16 vCPUs (AMD EPYC).", "LAK ground state, with core levels and field gradients, in VASP (162 atoms): 561 s on 16 vCPUs (AMD EPYC).", "HSE06 ground state, with core levels and field gradients, in VASP (162 atoms): 3,604 s on 16 vCPUs (AMD EPYC)."]}